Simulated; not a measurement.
{"formula": "Ca3MgTe4", "space_group": "Cmmm", "property": "surface energy and band edges", "of": {"face": "(2 0 1)", "termination": "Te, with Ca3MgTe2 at 0.08 Å beneath it as cut"}, "method": {"name": "r²SCAN+rVV10 on a slab, with HSE06 for the band edges that are marked so", "program": "dft", "known_error": "In our tests on ten faces, ionisation energies were on average 0.4 eV off in HSE06 and 0.8 in r²SCAN, and up to 1.1 and 1.7 too low (MgO), and seven faces' affinities 0.3 and 0.4 eV off on average, and up to 0.9 and 1.2; the surface energy is untested."}, "notes": ["The cut breaks 7.7 Ca–Te (3.12 to 3.21 Å) and 2.6 Mg–Te (3.04 Å) bonds per nm², for the two new faces together.", "The slab is bare and stoichiometric. A learned potential (PET-OMat) chose its cut and starting positions, from which r²SCAN+rVV10 relaxed it, with its middle held. A reconstruction may have been missed.", "The remaining notes are on the crystal's structure and ground state.", "The gap in r²SCAN+rVV10 is typically 20 to 30% too narrow, by our tests.", "With spin–orbit coupling a gap in r²SCAN+rVV10 is usually too narrow, so it needn't be nearer the real one than the gap without."], "structure": {"cell": {"a": 8.832, "b": 12.506, "c": 4.417}, "sites": [["Ca", "2a", 0, 0, 0], ["Ca", "4f", 0.25, 0.25, 0.5], ["Mg", "2b", 0.5, 0, 0], ["Te", "4h", 0.2632, 0, 0.5], ["Te", "4i", 0, 0.2558, 0]], "relaxed_in": "r²SCAN+rVV10", "starting_structure": "a calculated one, made by putting other elements into a structure from the Materials Project or the Crystallography Open Database and relaxing it with the learned potential PET-OMat", "slab": {"atoms": 48, "thickness_A": 18.7, "surface_cell": {"a": 8.84, "b": 8.84, "gamma": 90.1}}}, "values": {"surface_energy_J_per_m2": 0.43, "ionisation_energy_eV": 4.73, "electron_affinity_eV": 2.72, "ionisation_energy_hse06_eV": 4.9, "electron_affinity_hse06_eV": 2.66, "gap_at_face_eV": 2.0, "tensile_surface_stress_averaged_over_directions_N_per_m": 0.8, "outer_atoms_move_out_from_slab_middle_A": {"Te": -0.01}}, "ground_state": {"method": "r²SCAN+rVV10", "program": "dft", "energy_above_hull_meV_per_atom": 30, "magnetic_order": "none"}, "notes_on_the_results": {"notes": ["The values leave out spin–orbit coupling, which takes the crystal's gap from 2.00 to 1.73 eV, and can move both band edges."]}, "run_times": {"this_property": ["The learned potential PET-OMat, first guess at the structure, which DFT may not use (8 atoms): 10 s on 4 vCPUs (Intel Xeon).", "The learned potential PET-OMat, screening and relaxations of candidate slabs, 3 runs (at most 128 atoms): from 23 s (1 face) to 2.6 min (13 faces) on 16 vCPUs, summing to 3.5 min.", "r²SCAN+rVV10 relaxation in a fixed cell (32 atoms, 4 k-points, cell with vacuum, 4 steps): 2.2 min on 4 vCPUs (AMD EPYC 7R43).", "r²SCAN+rVV10 single point (32 atoms, 9 k-points, cell with vacuum): 11 s on 16 vCPUs (AMD EPYC 9R45).", "r²SCAN+rVV10 single point, 2 runs (8 atoms): 5 s (72 k-points) and 5 s (60 k-points) on 4 vCPUs.", "r²SCAN+rVV10 relaxation in a fixed cell, 5 runs (cell with vacuum): from 6 s (16 atoms, 8 k-points, 4 steps) to 98 s (64 atoms, 4 k-points, 5 steps) on 16 vCPUs, summing to 3.5 min.", "r²SCAN+rVV10 single point, 5 runs (cell with vacuum): from 28 s (40 atoms, 2 k-points) to 80 s (64 atoms, 6 k-points) on 16 vCPUs (Intel Xeon), summing to 4.7 min.", "r²SCAN+rVV10 single point, 6 runs: from 26 s (8 atoms, 66 k-points) to 4.1 min (24 atoms, 15 k-points, cell with vacuum) on 4 vCPUs (Intel Xeon), summing to 11 min.", "r²SCAN+rVV10 single point with band energies, 3 runs (cell with vacuum): from 57 s (48 atoms, 9 k-points, bands at 13 k-points) to 6.1 min (64 atoms, 6 k-points, bands at 17 k-points) on 16 vCPUs (Intel Xeon), summing to 8.0 min.", "r²SCAN+rVV10 single point with band energies (8 atoms, 45 k-points, bands at 1 k-point): 9 s on 4 vCPUs (Intel Xeon).", "HSE06 single point with band energies (8 atoms, 45 k-points, bands at 1 k-point): 20 s on 16 vCPUs (Intel Xeon).", "HSE06 single point, 3 runs (cell with vacuum): from 34 s (32 atoms, 4 k-points) to 2.3 min (40 atoms, 2 k-points) on 16 vCPUs, summing to 3.8 min.", "Together these used 7.3 vCPU-hours.", "These runs were for 3 cuts of its faces together."]}}